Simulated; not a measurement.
{"formula": "Sr2CoHfO6", "space_group": "Fm-3m", "property": "effective masses", "method": {"name": "r²SCAN+U without spin–orbit coupling or phonons, as the bare bands' conductivity masses, averaged over each edge's carriers at 300 K", "program": "The DFT code and BoltzTraP2 26.3.1"}, "notes": ["The distance to the next band is the least at one k-point, among the states within 0.1 eV of the edge.", "The masses are averaged over magnetic domains.", "The moments are held in their order, which a real crystal may have lost at 300 K. Another order, even of nearly the same energy, can halve or double a heavy mass.", "These masses can depend strongly on the U, and with the same U two codes differed by a quarter in one of our tests. Real carriers in such a crystal may hop as small polarons, which are left out.", "The remaining notes are on the crystal's structure and ground state.", "In our tests on oxides, the gap in r²SCAN with a U missed measured ones by 0.5 eV on average, and was about as often too wide as too narrow.", "r²SCAN+U can choose the wrong magnetic order, or give one to a crystal that really has none."], "caution": "Some of these results are doubtful; see the notes after them.", "values": {"electron_mass_mₑ": 3.4, "electron_density_of_states_mass_mₑ": 3.1, "effective_density_of_conduction_states_at_300_K_per_cm3": 1.3e+20, "distance_to_the_next_conduction_band_of_its_spin_eV": 0.29, "hole_mass_mₑ": 2.0, "hole_density_of_states_mass_mₑ": 4.3, "effective_density_of_valence_states_at_300_K_per_cm3": 2.3e+20, "distance_to_the_next_valence_band_of_its_spin_eV": 0.0}, "structure": {"cell": {"a": 7.839}, "sites": [["Sr", "8c", 0.25, 0.25, 0.25], ["Co", "4a", 0, 0, 0], ["Hf", "4b", 0.5, 0.5, 0.5], ["O", "24e", 0.2391, 0, 0]], "relaxed_in": "r²SCAN+U (U = 2.3 eV on Co)", "starting_structure": "a calculated one from the Alexandria database"}, "ground_state": {"method": "r²SCAN+U", "program": "dft", "energy_above_hull_meV_per_atom": 41, "magnetic_order": "antiferromagnetic"}, "notes_on_the_results": {"notes": ["The gap of these bands, 1.31 eV, is well under HSE06's, 2.33, but HSE06 can overstate the gaps of such compounds, so either may be the nearer.", "The magnetic cell is twice as large as the crystal's primitive cell. That folds the bands, so the next band can be the same one, brought from another wavevector."], "on_the_method": {"known_error": "We have no test on magnets or on bands as narrow as its electrons', whose masses depend strongly on the functional and the U, and whose real carriers often hop as small polarons."}}, "run_times": {"this_property": ["r²SCAN+U single point with band energies, 5 runs (20 atoms, 200 k-points, spin-polarised): from 51 s (bands at 78 k-points) to 2.5 min (bands at 320 k-points) on 16 vCPUs, summing to 7.6 min.", "BoltzTraP2, band interpolation and Boltzmann transport (20 atoms, 18 bands, 610 irreducible k-points): 10 s on 4 vCPUs (Intel Xeon).", "Together these used 2.0 vCPU-hours."]}}